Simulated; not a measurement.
{"formula": "Rb3Bi", "space_group": "Fm-3m", "property": "band gap under pressure", "method": {"name": "r²SCAN+rVV10, from cells of slightly less and more volume with the shape and atoms relaxed, at 0 K", "program": "dft", "known_error": "In our tests of r²SCAN on nine mostly stiff crystals without moments, the gap's dE/d ln V was on average 1.0 eV from the measured one and its dE/dP 7 meV per GPa, though a soft crystal's error per GPa can be many times that."}, "notes": ["The remaining notes are on the crystal's structure and ground state.", "The ground state's two gaps alone don't show whether spin–orbit coupling has inverted the bands.", "Without spin–orbit coupling, the gap in r²SCAN+rVV10 of a compound of Pb, Bi or Po can be far wider than the real one, as it is in PbTe and Bi₂Te₃.", "With spin–orbit coupling a gap in r²SCAN+rVV10 is usually too narrow, unless the bands are inverted, so it needn't be nearer the real one than the gap without."], "caution": "Some of these results are doubtful; see the notes after them.", "structure": {"cell": {"a": 8.893}, "sites": [["Rb", "4a", 0, 0, 0], ["Rb", "8c", 0.25, 0.25, 0.25], ["Bi", "4b", 0.5, 0.5, 0.5]], "relaxed_in": "r²SCAN+rVV10", "starting_structure": "a calculated one from the Materials Project"}, "values": {"gap_slope_with_pressure_meV_per_GPa": 201, "gap_slope_with_log_volume_eV": -2.52, "least_direct_gap_slope_with_log_volume_eV": -3.43, "hydrostatic_bulk_modulus_GPa": 12.5}, "ground_state": {"method": "r²SCAN+rVV10", "program": "dft", "energy_above_hull_meV_per_atom": 0, "band_gap_eV": 0.6, "band_gap_with_spin_orbit_eV": 0.22, "magnetic_order": "none"}, "notes_on_the_results": {"notes": ["With 2% less and more volume (steps of 0.02 in ln V), and the shape and atoms relaxed, the pressure changes by +0.26 and −0.24 GPa, which is a bulk modulus of 12.5 GPa.", "The r²SCAN+rVV10 gap changes by +51 meV when squeezed and by −49 meV when stretched, so dE/d ln V is −2.52 eV and dE/dP is 201.0 meV per GPa.", "The least direct gap changes by +70 meV when squeezed and by −67 meV when stretched, so its dE/d ln V is −3.43 eV and its dE/dP is 273.5 meV per GPa.", "Spin–orbit coupling more than halves the gap in r²SCAN+rVV10, so these values, which leave it out, may be far off."]}, "run_times": {"this_property": ["r²SCAN+rVV10 relaxation in a fixed cell, 3 runs (4 atoms, 6×6×6 k-mesh, 1 step): 6 s each on 4 vCPUs (AMD EPYC), summing to 18 s.", "r²SCAN+rVV10 single point with band energies, 3 runs (4 atoms, 5×5×5 k-mesh, bands at 22 k-points): 5 s each on 4 vCPUs (AMD EPYC), summing to 15 s.", "Together these used 2.2 vCPU-minutes."]}}